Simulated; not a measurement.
{"formula": "Ba5PuN4F2", "space_group": "Amm2", "property": "band gap", "method": {"name": "HSE06, without phonons or spin–orbit coupling", "program": "dft", "known_error": "We have no test on such magnets, and in our tests on four magnetic dioxides of actinides HSE06 missed the measured gap by 0.3 eV on average."}, "notes": ["The least direct gap is taken within one spin.", "Spin–orbit coupling, which is left out, splits a partly filled f shell, and may change this gap markedly.", "The remaining notes are on the crystal's structure and ground state.", "A partly filled 5f shell has several states in r²SCAN, and a calculation can end in one that is up to 0.1 eV per atom above the lowest, with another gap and another ranking of the magnetic orders.", "r²SCAN puts the filled 5f levels of plutonium too high and the empty ones too low, so the real gap may be much wider than r²SCAN's, as it was by 1.5 to 2 eV in our tests of three dioxides.", "r²SCAN can choose the wrong magnetic order, or give one to a crystal that really has none."], "caution": "The crystal's structure or ground state is in some doubt; see the notes after the results.", "values": {"band_gap_eV": 1.75, "gap_type": "between opposite spins", "valence_top_at": "Γ", "conduction_bottom_at": "Γ", "least_direct_gap_eV": 1.85, "least_direct_gap_at": "Γ", "band_gap_with_spin_orbit_eV": null}, "structure": {"cell": {"a": 7.811, "b": 10.921, "c": 6.46}, "sites": [["Ba", "2a", 0, 0, 0], ["Ba", "8f", 0.2762, 0.1794, 0.489], ["Pu", "2b", 0.5, 0, 0.0099], ["N", "4c", 0.2737, 0, 0.2137], ["N", "4e", 0.5, 0.1641, 0.8117], ["F", "4d", 0, 0.2071, 0.7668]], "relaxed_in": "r²SCAN", "starting_structure": "a calculated one from the Alexandria database"}, "ground_state": {"method": "r²SCAN", "program": "dft", "energy_above_hull_meV_per_atom": 17, "band_gap_eV": 0.96, "band_gap_with_spin_orbit_eV": 0.8, "magnetic_order": "ferromagnetic", "kind_of_order_is_decided_in_this_method": false}, "notes_on_the_results": {"notes": ["The valence top is in the majority spin, and the conduction bottom in the other.", "HSE06 with spin–orbit coupling isn't set up here for magnets. The change that the coupling makes in r²SCAN would leave a gap of 1.59 eV, but what it does to this partly filled shell there needn't hold in HSE06.", "The remaining notes are on the crystal's structure and ground state.", "The ground state's moments on plutonium are the spins alone, without the orbital moments that spin–orbit coupling brings. The real moments on plutonium, and their order, may be quite different, or they may vanish.", "The magnetic order is undecided, since the lowest states are too close to rank with confidence.", "The gap depends on the order: in r²SCAN and on the same k-points, another state, with opposed spins and no net moment, has a gap that is 0.08 eV wider.", "A run with spin–orbit coupling can settle in several states, so it was started both afresh and from the saved density of a run without the coupling. The start from the density gives the values with the coupling, since it ended 437 meV per Pu atom below the fresh start, which had a gap of 0.22 eV. These starts can't rule out a still lower state. Each run that read the density was on the DFT code, and its time includes a repeat of the run that saved it."]}, "run_times": {"this_property": ["HSE06 single point with band energies, 2 runs (12 atoms, 36 k-points, bands at 3 k-points, spin-polarised): 1.9 to 4.2 min each on 16 vCPUs.", "PBEsol+U single point, 2 runs (12 atoms, 16 k-points, spin-polarised): 22 to 30 s each on 4 vCPUs (Intel Xeon).", "PBEsol+U search for the lowest filling of the orbitals (12 atoms, 16 k-points, spin-polarised, light settings): 2.8 min on 4 vCPUs (Intel Xeon).", "Together these used 1.9 vCPU-hours."]}}